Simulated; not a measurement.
{"formula": "Li3SrMnN3", "space_group": "R-3", "property": "relaxed structure and formation energy", "method": {"name": "r²SCAN", "program": "dft", "known_error": "On compounds other than oxides and halides in our tests, it missed measured formation enthalpies by 0.06 eV per atom and volumes by 1.6% on average. Its competing phases and elements may have used any of our builds. Put on one zero, their energies agreed within 0.13 meV per atom in nine of ten, but about one magnetic run in fifty ended in another state."}, "notes": ["A learned potential took the relaxation's first steps, and DFT finished it. No distortion of lower symmetry was looked for, except any that an order of spins or orbitals brings, so the crystal may be unstable against one.", "The hull is built from a list of measured and predicted phases of these elements, in the same method. Most of those were relaxed by a learned potential and then loosely by DFT, which in a few left the potential's cell as it was.", "In our tests the cohesive energies of 22 transition metals missed by 0.4 eV per atom on average, and a compound carries its elements' errors in proportion.", "Our list of phases has no other structure of this formula, so none was compared.", "r²SCAN can choose the wrong magnetic order, or give one to a crystal that really has none."], "caution": "Some of these results are doubtful; see the notes after them.", "structure": {"cell": {"a": 5.822, "c": 18.981}, "sites": [["Li", "18f", 0.0256, 0.3933, 0.3691], ["Sr", "6c", 0, 0, 0.1625], ["Mn", "6c", 0, 0, 0.4335], ["N", "18f", 0.0052, 0.2945, 0.5903]], "relaxed_in": "r²SCAN", "before_relaxation": {"source": "a measured one from the Crystallography Open Database", "space_group": "R-3", "cell": {"a": 5.859, "c": 19.086}, "sites": [["Li", "18f", 0.0267, 0.3923, 0.3693], ["Sr", "6c", 0, 0, 0.1627], ["Mn", "6c", 0, 0, 0.4336], ["N", "18f", 0.0049, 0.2974, 0.5897]]}}, "values": {"formation_energy_eV_per_atom": -0.76, "energy_above_hull_meV_per_atom": 0, "cohesive_energy_eV_per_atom": 3.78, "band_gap_eV": 1.39, "gap_is_direct": false, "least_direct_gap_eV": 1.44, "density_g_per_cm3": 3.67, "volume_Å3_per_atom": 11.61, "magnetic_order": "antiferromagnetic", "kind_of_order_is_decided_in_this_method": true, "net_moment_μB_per_formula_unit": 0.0, "dimensions_of_bonding": 3, "is_polar": false, "nearest_neighbours_Å": {"Mn–N": 1.76, "Li–N": 2.06, "Sr–N": 2.62}, "neighbours": {"Li": "4 N at 2.06 to 2.22 Å [LiN₄, with angles of 86 to 122°]", "Sr": "6 N (3 at 2.62 and 3 at 2.76 Å) [SrN₆ octahedron, angles 82 to 103°]", "Mn": "3 N at 1.76 Å, 1 Mn at 2.52 Å and 3 Li at 2.53 Å", "N": "1 Mn at 1.76 Å, 4 Li at 2.06 to 2.22 Å and 2 Sr at 2.62 and 2.76 Å"}, "shortest_distances_of_other_pairs_Å": {"Li–Li": 2.37, "Li–Sr": 3.08, "Sr–Sr": 3.37, "Sr–Mn": 3.56}, "lowest_mixture_of_other_formulas": [{"formula": "Li7MnN4", "space_group": "P-43n", "share_of_atoms": 0.6, "formation_energy_eV_per_atom": -0.674}, {"formula": "Sr2MnN3", "space_group": "P-1", "share_of_atoms": 0.225, "formation_energy_eV_per_atom": -0.923, "structure_is_by_analogy": true}, {"formula": "Sr3MnN3", "space_group": "P6_3/m", "share_of_atoms": 0.087, "formation_energy_eV_per_atom": -0.883, "structure_is_from": "the Materials Project"}, {"formula": "Li2SrMn2N2", "space_group": "I4_1/amd", "share_of_atoms": 0.087, "formation_energy_eV_per_atom": -0.604, "structure_is_from": "our own calculations"}], "energy_above_that_mixture_meV_per_atom": -18}, "measured": ["Measured at an unlisted temperature: a = 5.859 Å and c = 19.086 Å (Hochrein et al., Zeitschrift für anorganische und allgemeine Chemie 629, 923, 2003; COD 1535422). The relaxed volume is 1.8% smaller. In the measured cell, the relaxed fractional coordinates put every atom within 0.03 Å of its measured place.", "Measured: band gap 1.11 eV (powder, diffuse reflectance).", "Measured: volume 11.82 Å³/atom (diffraction)."], "notes_on_the_results": {"notes": ["Through its 4 N, Li shares edges with 3 Li, 2 Sr and 1 Mn, and corners with 6 Li (Li–N–Li 90 to 126°), 4 Sr and 2 Mn. Through its 6 N, Sr shares edges with 6 Li and 3 Sr, and corners with 12 Li and 6 Mn. Through its 3 N, Mn shares edges with 3 Li, and corners with 6 Li and 6 Sr.", "The formation energy is relative to bcc Li, fcc Sr (ferromagnetic in r²SCAN, unlike the real metal; the moments lower that metal by about 8 meV per Sr atom), antiferromagnetic δ-Mn (lower in r²SCAN than its usual form) and N₂ molecules.", "The relaxed crystal is itself among the listed phases, one from the Materials Project, and the Materials Project or the COD lists a sample in its space group.", "The band gap is indirect, from the zone-boundary point k = (0, 0.5, 1) to the zone-boundary point k = (0.5, 0, 0.5). The least direct gap lies at the zone-boundary point k = (0.5, 0, 0.5). Here k is in the reciprocal axes of the conventional cell.", "Without a U, the gap in r²SCAN of a compound with moments on an open d shell can be several times too narrow."]}, "run_times": {"relaxation_and_ground_state": ["r²SCAN single point, 7 runs (16 atoms): from 11 s (4×4×4 k-mesh, spin-polarised) to 58 s (245 k-points, spin-polarised) on 4 vCPUs, summing to 2.5 min.", "r²SCAN single point, 6 runs (spin-polarised): from 7 s (32 atoms, 50 k-points, light settings) to 14 s (32 atoms, 64 k-points, light settings) on 16 vCPUs, summing to 66 s.", "r²SCAN single point (32 atoms, 64 k-points, spin-polarised, light settings): 3 s on one H100 GPU.", "r²SCAN relaxation (16 atoms, 100 k-points, spin-polarised, 6 steps): 4 s on one H100 GPU.", "r²SCAN relaxation (16 atoms, 4×4×4 k-mesh, spin-polarised, 5 steps): 9 s on 16 vCPUs (AMD EPYC).", "r²SCAN relaxation (16 atoms, 100 k-points, 8 steps): 33 s on 4 vCPUs (Intel Xeon Platinum 8259CL).", "r²SCAN single point with band energies, 3 runs (16 atoms, 245 k-points, spin-polarised): from 9 s (bands at 15 k-points) to 24 s (bands at 70 k-points) on 16 vCPUs (AMD EPYC), summing to 51 s.", "Together these used 46 vCPU-minutes and 7 s of an H100."]}}